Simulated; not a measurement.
{"formula": "Zn0.875Cu0.125WO4", "space_group": "P2/c", "property": "random alloy", "of": {"alloy": "Zn1-xCuxWO4", "x": 0.125}, "method": {"name": "r²SCAN on a special quasirandom cell of 96 atoms, at 0 K and without the entropy of mixing; the gap is HSE06's without spin–orbit coupling, from that cell's highest filled level to its lowest empty one", "program": "The DFT code, and icet 4.0 for the arrangement", "known_error": "In our tests on nine magnetic oxides of copper, HSE06's gap was always wider than the measured one, by 1.4 eV on average."}, "notes": ["The gap is that of one small arrangement, whose outermost levels may lie on a few atoms, so it can differ in a larger cell.", "In our tests two codes' mixing energies differed by up to 1.3 meV per atom, which here would be 0.07 eV in the interaction parameter.", "Without a U, r²SCAN's gap in a compound with moments on an open d shell can be several times too narrow, or missing.", "r²SCAN can choose the wrong magnetic order for an end member, or give one to a crystal that really has none.", "The cell holds only 2 Cu atoms, so it is a rough stand-in for a random alloy.", "The distances are means over each shared site's 6 nearest atoms.", "The formation energy is relative to hcp Zn, fcc Cu, bcc W and O₂ molecules."], "values": {"band_gap_eV": 3.43, "mixing_energy_meV_per_atom": 2.8, "interaction_parameter_eV_per_shared_site": 0.156, "formation_energy_eV_per_atom": -2.095, "net_spin_moment_μB_per_atom": 0.0, "mean_sizes_of_spin_moments_in_atomic_spheres_μB": {"Cu": 0.7}, "density_g_per_cm3": 7.91, "volume_Å3_per_atom": 10.95, "volume_above_vegards_law_percent": -0.3, "mean_nearest_neighbour_distances_Å": {"Zn–O": 2.11, "Cu–O": 2.08}}, "structure": {"cell": {"a": 4.67, "b": 5.743, "c": 4.9, "beta": 91.02}, "sites": [[{"Zn": 0.875, "Cu": 0.125}, "2e", 0, 0.1792, 0.25], ["W", "2f", 0.5, 0.6821, 0.25], ["O", "4g", 0.2433, 0.1256, 0.5936], ["O", "4g", 0.2832, 0.3942, 0.0626]], "relaxed_in": "r²SCAN", "starting_structure": "one between the relaxed ZnWO4 and CuWO4, both begun in the structure of ZnWO4, which is a measured one from the Crystallography Open Database"}, "ground_state": {"method": "r²SCAN", "program": "dft", "energy_above_hull_meV_per_atom": 3}, "notes_on_the_results": {"notes": ["The cell's spins were started in the antiferromagnetic order that was found for CuWO4. No other start was tried, so a lower state may exist, and a real alloy's spins may be disordered. The mixing energy is taken from each end member's own lowest state, which for ZnWO4 has no moments.", "The structure is the supercell's average, in ZnWO4's symmetry, and the atoms lie up to 0.09 Å from its sites. A learned potential took the relaxation's first steps, and DFT finished it."]}, "run_times": {"this_property": ["r²SCAN single point, 10 runs (12 atoms): from 5 s (48 k-points) to 17 s (90 k-points, spin-polarised, light settings) on 4 vCPUs, summing to 2.1 min.", "r²SCAN single point, 20 runs (spin-polarised): from 7 s (24 atoms, 45 k-points, light settings) to 7.4 min (96 atoms, 48 k-points) on 16 vCPUs (AMD EPYC), summing to 12 min.", "r²SCAN relaxation (12 atoms, 72 k-points, 6 steps): 8 s on 4 vCPUs (AMD EPYC 9R45).", "r²SCAN relaxation, 6 runs (spin-polarised): from 16 s (12 atoms, 144 k-points, 8 steps) to 4.1 min (96 atoms, 12 k-points, 7 steps) on 16 vCPUs (AMD EPYC), summing to 7.8 min.", "r²SCAN single point with band energies, 3 runs (12 atoms, 72 k-points): from 8 s (bands at 49 k-points) to 22 s (bands at 139 k-points) on 4 vCPUs (Intel Xeon), summing to 44 s.", "r²SCAN single point with band energies, 5 runs (spin-polarised): from 22 s (24 atoms, 144 k-points, bands at 15 k-points) to 18 min (96 atoms, 48 k-points, bands at 119 k-points) on 16 vCPUs (AMD EPYC), summing to 29 min.", "r²SCAN+SOC single point with band energies (12 atoms, 48 k-points, bands at 14 k-points): 15 s on 4 vCPUs (Intel Xeon Platinum 8488C).", "The learned potential PET-MAD, first guess at the structure, which DFT may not use (12 atoms): 12 s on 4 vCPUs (Intel Xeon).", "The learned potential PET-OMat, relaxations of the shaken end members, with the choice of their supercell (96 atoms): 49 s on 4 vCPUs (AMD EPYC).", "icet and the learned potential PET-OMat, search for a special quasirandom structure, and its relaxation to start DFT from (96 atoms): 69 s on 4 vCPUs (AMD EPYC).", "HSE06 single point (96 atoms, 8 k-points, spin-polarised): 3.8 min on 32 vCPUs (AMD EPYC).", "Together these used 16 vCPU-hours.", "Of these, the runs added for a random alloy's supercell (methods run: r²SCAN, a learned potential, HSE06) used 16 vCPU-hours.", "A calculation may also rest on runs that weren't added for it.", "Its runs, timed or not, include those on its pure end members."]}}